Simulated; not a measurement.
{"material": "amorphous Lu₀.₈Si₀.₂O₀.₉₇N₀.₄₂ on GaN", "family": "amorphous insulators on GaN and silicon carbide", "design": {"channel": "GaN", "host": "Lu", "guest": "Si", "share": 0.2, "nitrogen": 0.3}, "what": "one cell of amorphous Lu₀.₈Si₀.₂O₀.₉₇N₀.₄₂", "formula": "Lu35N19O42Si9", "method": "Quenched from the melt with the learned potential PET-MAD, which also gave the vibrations, and relaxed with its cell in r²SCAN (our DFT code). The gap with vibrations is from one snapshot, so its difference from the gap at rest is noisy. A gap is at Γ. It passes over one filled level for every 20 anions, and up to as many empty ones that are spread over fewer than ten atoms. The optical permittivity is from r²SCAN in VASP.", "check_against_measurements": {"summary": "Barriers for holes were compared with 18 photoemission values from three groups, mostly of simple oxides on GaN. A change of insulator within one group's values was 0.63 eV off, against 1.03 eV for predicting no change, but among the metal oxides alone it was hardly better than predicting no change. Barriers for electrons failed the same check (1.6 eV off, no better than no change), and oxynitrides, the interface's own dipole and the other properties are unchecked.", "properties": {"barrier for holes": {"bar": "missed, with an error in a change of 0.63 eV, where 0.5 was allowed and predicting no change gives 1.03", "least_change_taken_as_resolved": "0.65 eV"}}, "failed": {"barrier for electrons": "an error in a change of 1.63 eV, against a bar of 0.50 and 1.60 for predicting no change"}}, "known_limit": "Against 12 measured cases on GaN and SiC, ten of this method's conduction edges were within about 0.8 eV, as often high as low. MgO's was about 3 eV too low, and that of an oxide of Al and Ti 1.5 eV too high. So a change in the barrier for electrons between insulators was no better than predicting none.", "caveats": ["By our own rule, a cell is partly crystallised if its cations' strongest Bragg peak is over half a perfect crystal's. Glassy ones have 0.15 to 0.4 of it, and some lie between.", "The hybrid's gaps of these glasses can miss those of real films by about 2 eV either way. Silica's is 9.9 eV against a measured 8.9 (Afanas'ev and Stesmans, 2000), and MgO's barriers on GaN are 2.3 eV for holes and 0.1 for electrons, against a measured 1.2 and 2.8 (Supardan and colleagues, 2019)."], "quench_ps": 13.8, "partly_crystallised": false, "density_g_cm3": 8.332, "optical_permittivity_zz": 4.029, "gap_ev": {"r2scan": 2.959, "hse06": 3.819, "dielectric_dependent_pbe0": 4.535, "dielectric_dependent_pbe0_with_vibrations": 4.428}, "cations": {"Lu": {"anions_around": 5.943, "median_bond_angstrom": 2.265}, "Si": {"anions_around": 4.0, "median_bond_angstrom": 1.688}}, "largest_force_left_ev_angstrom": 0.039, "structure_from_learned_potential": {"lattice_angstrom": [[11.398, 0.0, 0.0], [0.0, 11.398, 0.0], [0.0, 0.0, 11.398]], "sites_fractional": [["Lu", 0.4181, 0.3835, 0.3183], ["N", 0.9509, 0.6607, 0.0522], ["Lu", 0.5566, 0.505, 0.8246], ["Lu", 0.482, 0.5874, 0.566], ["Lu", 0.1769, 0.1966, 0.4243], ["Si", 0.9118, 0.7812, 0.9685], ["O", 0.1685, 0.7794, 0.4796], ["Lu", 0.8398, 0.7592, 0.388], ["Lu", 0.1359, 0.4292, 0.1697], ["O", 0.4166, 0.7598, 0.5038], ["Lu", 0.2858, 0.8814, 0.5918], ["O", 0.7757, 0.4364, 0.9291], ["N", 0.6836, 0.1395, 0.4317], ["O", 0.4421, 0.0025, 0.5585], ["O", 0.2329, 0.0764, 0.302], ["O", 0.8163, 0.3286, 0.5549], ["O", 0.0173, 0.0309, 0.2032], ["Lu", 0.6366, 0.7979, 0.8465], ["N", 0.9786, 0.8239, 0.2728], ["N", 0.4802, 0.1534, 0.7564], ["Si", 0.9097, 0.9288, 0.1881], ["Lu", 0.9395, 0.4081, 0.4256], ["O", 0.8296, 0.5589, 0.4126], ["Lu", 0.7706, 0.6003, 0.6029], ["Lu", 0.3879, 0.3208, 0.6545], ["Si", 0.3483, 0.872, 0.1644], ["Lu", 0.8633, 0.4957, 0.0973], ["O", 0.2412, 0.8472, 0.2631], ["O", 0.7232, 0.7203, 0.24], ["N", 0.6096, 0.3488, 0.6974], ["O", 0.709, 0.1975, 0.8549], ["N", 0.3958, 0.5013, 0.7188], ["Si", 0.386, 0.6203, 0.0835], ["N", 0.0209, 0.7948, 0.8578], ["Lu", 0.0057, 0.2401, 0.9499], ["N", 0.7824, 0.9953, 0.2382], ["Si", 0.5841, 0.2464, 0.8041], ["Lu", 0.3204, 0.1567, 0.8789], ["Lu", 0.7423, 0.0298, 0.9752], ["O", 0.8985, 0.5067, 0.711], ["O", 0.8462, 0.2045, 0.0507], ["O", 0.9562, 0.4023, 0.2352], ["Lu", 0.1119, 0.1098, 0.7152], ["Lu", 0.9679, 0.5767, 0.8718], ["O", 0.1785, 0.0327, 0.5339], ["Lu", 0.8128, 0.3449, 0.7539], ["O", 0.3522, 0.1591, 0.0603], ["N", 0.4417, 0.9845, 0.1932], ["Lu", 0.2917, 0.6125, 0.8308], ["O", 0.6239, 0.8861, 0.0074], ["O", 0.0921, 0.2426, 0.1254], ["O", 0.7512, 0.9418, 0.8073], ["O", 0.5915, 0.1309, 0.0625], ["Lu", 0.869, 0.1382, 0.5423], ["Lu", 0.0861, 0.6691, 0.6131], ["O", 0.803, 0.939, 0.4753], ["N", 0.4229, 0.7416, 0.1694], ["N", 0.6162, 0.6509, 0.7072], ["Si", 0.2052, 0.4434, 0.4567], ["Si", 0.724, 0.0094, 0.3748], ["Lu", 0.6078, 0.8538, 0.1848], ["O", 0.2545, 0.8938, 0.0539], ["O", 0.2503, 0.6312, 0.0259], ["N", 0.9872, 0.2041, 0.4137], ["Lu", 0.0984, 0.3909, 0.6909], ["Lu", 0.1016, 0.7314, 0.1456], ["N", 0.3041, 0.9999, 0.7571], ["O", 0.5258, 0.903, 0.7293], ["O", 0.4612, 0.6106, 0.9579], ["O", 0.1254, 0.5536, 0.774], ["O", 0.2244, 0.3333, 0.5569], ["Lu", 0.1838, 0.0824, 0.1178], ["N", 0.2181, 0.3649, 0.3311], ["Lu", 0.5789, 0.8456, 0.5467], ["Lu", 0.4781, 0.0891, 0.389], ["O", 0.3204, 0.5304, 0.4588], ["Lu", 0.9315, 0.1986, 0.226], ["N", 0.5569, 0.466, 0.4329], ["Lu", 0.1118, 0.9381, 0.3695], ["O", 0.7009, 0.4349, 0.1743], ["N", 0.8887, 0.9067, 0.0425], ["O", 0.8101, 0.7211, 0.8782], ["Lu", 0.6692, 0.5593, 0.3146], ["O", 0.0191, 0.4295, 0.9895], ["O", 0.5275, 0.325, 0.9143], ["Lu", 0.6765, 0.3047, 0.0379], ["O", 0.4781, 0.2163, 0.242], ["O", 0.2379, 0.2746, 0.7683], ["O", 0.5983, 0.9306, 0.3731], ["N", 0.9809, 0.2527, 0.7524], ["Si", 0.4449, 0.0192, 0.7063], ["O", 0.1589, 0.6023, 0.2559], ["N", 0.0821, 0.5006, 0.5174], ["Lu", 0.1859, 0.8958, 0.8778], ["O", 0.3942, 0.5069, 0.1719], ["O", 0.2375, 0.7593, 0.7271], ["Lu", 0.6315, 0.3096, 0.5088], ["O", 0.4397, 0.2514, 0.4798], ["O", 0.9666, 0.0166, 0.6534], ["N", 0.1331, 0.0844, 0.9152], ["Lu", 0.8958, 0.868, 0.7257], ["O", 0.6655, 0.7013, 0.4736], ["Si", 0.4688, 0.1202, 0.1339], ["Lu", 0.2956, 0.689, 0.3549], ["O", 0.9071, 0.7331, 0.5879]]}, "structure_after_r2scan": {"lattice_angstrom": [[11.482, -0.111, 0.029], [-0.111, 11.465, -0.154], [0.029, -0.154, 11.077]], "sites_fractional": [["Lu", 0.4212, 0.3721, 0.3194], ["N", 0.9788, 0.6654, 0.0374], ["Lu", 0.5562, 0.5032, 0.8226], ["Lu", 0.4824, 0.5898, 0.5626], ["Lu", 0.1828, 0.2177, 0.4159], ["Si", 0.9163, 0.779, 0.9503], ["O", 0.1537, 0.7907, 0.503], ["Lu", 0.817, 0.7678, 0.3825], ["Lu", 0.1369, 0.4393, 0.1477], ["O", 0.4096, 0.7619, 0.5113], ["Lu", 0.2891, 0.871, 0.6091], ["O", 0.8253, 0.4069, 0.929], ["N", 0.7467, 0.1535, 0.4117], ["O", 0.444, 0.9992, 0.5729], ["O", 0.2338, 0.0833, 0.3003], ["O", 0.8101, 0.3699, 0.5396], ["O", 0.9999, 0.0377, 0.229], ["Lu", 0.6394, 0.7837, 0.8529], ["N", 0.9757, 0.8219, 0.2825], ["N", 0.4762, 0.1513, 0.7747], ["Si", 0.9079, 0.9231, 0.1942], ["Lu", 0.9484, 0.4379, 0.417], ["O", 0.8256, 0.5732, 0.3716], ["Lu", 0.7641, 0.5828, 0.5837], ["Lu", 0.3942, 0.3132, 0.6527], ["Si", 0.3386, 0.8659, 0.1688], ["Lu", 0.8504, 0.5669, 0.1652], ["O", 0.2419, 0.8606, 0.2839], ["O", 0.7186, 0.7031, 0.2096], ["N", 0.6119, 0.3352, 0.6928], ["O", 0.7148, 0.1905, 0.8502], ["N", 0.3975, 0.4967, 0.7232], ["Si", 0.4078, 0.6079, 0.0942], ["N", 0.9979, 0.8055, 0.8152], ["Lu", 0.9949, 0.2385, 0.9449], ["N", 0.7721, 0.9464, 0.2572], ["Si", 0.5893, 0.242, 0.809], ["Lu", 0.3073, 0.1584, 0.8828], ["Lu", 0.7441, 0.0261, 0.9727], ["O", 0.899, 0.5178, 0.7062], ["O", 0.8433, 0.1857, 0.0609], ["O", 0.9587, 0.4212, 0.2221], ["Lu", 0.1175, 0.1046, 0.7023], ["Lu", 0.9623, 0.5378, 0.8906], ["O", 0.213, 0.0472, 0.5311], ["Lu", 0.8122, 0.3484, 0.7417], ["O", 0.346, 0.1517, 0.066], ["N", 0.4363, 0.9757, 0.1834], ["Lu", 0.2904, 0.6008, 0.8427], ["O", 0.6279, 0.8867, 0.014], ["O", 0.0828, 0.2406, 0.1277], ["O", 0.753, 0.9293, 0.8026], ["O", 0.5911, 0.1305, 0.0617], ["Lu", 0.8933, 0.1725, 0.5402], ["Lu", 0.0635, 0.6748, 0.6434], ["O", 0.7575, 0.9265, 0.5041], ["N", 0.4071, 0.7355, 0.1816], ["N", 0.6224, 0.6413, 0.7023], ["Si", 0.2122, 0.4575, 0.4483], ["Si", 0.7185, 0.0121, 0.3858], ["Lu", 0.6026, 0.8532, 0.1906], ["O", 0.2345, 0.8733, 0.0608], ["O", 0.2789, 0.5631, 0.0418], ["N", 0.004, 0.2474, 0.4167], ["Lu", 0.1063, 0.3901, 0.6871], ["Lu", 0.1004, 0.746, 0.1578], ["N", 0.3, 0.9954, 0.7709], ["O", 0.5205, 0.8978, 0.7452], ["O", 0.4801, 0.623, 0.9633], ["O", 0.1229, 0.5523, 0.78], ["O", 0.2397, 0.3534, 0.5483], ["Lu", 0.1656, 0.0822, 0.1201], ["N", 0.2263, 0.3763, 0.3159], ["Lu", 0.577, 0.8543, 0.5512], ["Lu", 0.4135, 0.0677, 0.3882], ["O", 0.3313, 0.5384, 0.4464], ["Lu", 0.927, 0.2147, 0.2357], ["N", 0.5599, 0.4557, 0.4396], ["Lu", 0.1004, 0.9467, 0.399], ["O", 0.7087, 0.4443, 0.17], ["N", 0.9043, 0.9035, 0.041], ["O", 0.7983, 0.705, 0.9072], ["Lu", 0.6233, 0.5627, 0.2962], ["O", 0.0734, 0.4051, 0.9585], ["O", 0.5517, 0.3339, 0.9221], ["Lu", 0.6993, 0.3063, 0.0404], ["O", 0.475, 0.2005, 0.252], ["O", 0.2334, 0.2602, 0.7482], ["O", 0.5791, 0.9635, 0.3811], ["N", 0.9745, 0.2448, 0.7248], ["Si", 0.4431, 0.0145, 0.7241], ["O", 0.1525, 0.6085, 0.2564], ["N", 0.0941, 0.5166, 0.5165], ["Lu", 0.1662, 0.893, 0.8791], ["O", 0.4617, 0.512, 0.1868], ["O", 0.239, 0.7549, 0.7504], ["Lu", 0.6362, 0.2976, 0.4949], ["O", 0.4383, 0.2371, 0.4768], ["O", 0.9857, 0.012, 0.5821], ["N", 0.1223, 0.0854, 0.9117], ["Lu", 0.8803, 0.8869, 0.6781], ["O", 0.6393, 0.6999, 0.4536], ["Si", 0.4676, 0.1131, 0.1319], ["Lu", 0.2772, 0.6984, 0.371], ["O", 0.8876, 0.7287, 0.5692]]}, "run_times": ["r²SCAN and HSE06 on the channel's crystal in our DFT code (4 atoms): 11 s on 16 vCPUs (Intel Xeon).", "melt, quench and vibrations of the glass with PET-MAD, 6 runs (105 atoms): 986 to 1,504 s each on 4 vCPUs (Intel Xeon).", "r²SCAN relaxation of the glass in our DFT code, 6 runs (105 atoms): 162 to 919 s each on 16 vCPUs (AMD EPYC, Intel Xeon).", "levels of the glass in our DFT code, once with HSE06 and twice with dielectric-dependent PBE0, 6 runs (105 atoms): 546 to 1,003 s each on 16 vCPUs (AMD EPYC, Intel Xeon).", "melt and quench of the insulator on the channel with PET-MAD, 10 runs (288 atoms): 744 to 1,482 s each on 16 vCPUs (AMD EPYC, Intel Xeon).", "r²SCAN relaxation of the stack in our DFT code, 10 runs (378 atoms): 532 to 1,334 s each on 16 vCPUs (AMD EPYC, Intel Xeon)."]}